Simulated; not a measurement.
{"formula": "BaSiN2", "space_group": "Cmce", "property": "surface energy and band edges", "of": {"face": "(0 1 0)", "termination": "Ba, with 2 N at 0.75 Å beneath it as cut"}, "method": {"name": "r²SCAN on a slab, with HSE06 for the band edges that are marked so", "program": "dft", "known_error": "In our tests on ten faces, ionisation energies were on average 0.4 eV off in HSE06 and 0.8 in r²SCAN, and up to 1.1 and 1.7 too low (MgO), and seven faces' affinities 0.3 and 0.4 eV off on average, and up to 0.9 and 1.2; the surface energy is untested."}, "notes": ["The cut breaks 28.2 Ba–N (2.90 to 3.40 Å) bonds per nm², for the two new faces together.", "The slab is bare and stoichiometric. A learned potential (PET-OMat) chose its cut and starting positions, from which r²SCAN relaxed it, with its middle held. A reconstruction may have been missed.", "The remaining notes are on the crystal's structure and ground state.", "The gap in r²SCAN is typically 20 to 30% too narrow, by our tests."], "caution": "Some of these results are doubtful; see the notes after them.", "values": {"surface_energy_J_per_m2": 0.53, "ionisation_energy_eV": 1.63, "electron_affinity_eV": -1.79, "ionisation_energy_hse06_eV": 2.05, "electron_affinity_hse06_eV": -2.07, "tensile_surface_stress_averaged_over_directions_N_per_m": 1.0, "outer_atoms_move_out_from_slab_middle_A": {"Ba": -0.07}}, "structure": {"cell": {"a": 5.612, "b": 11.447, "c": 7.594}, "sites": [["Ba", "8f", 0, 0.1639, 0.0639], ["Si", "8f", 0, 0.0487, 0.6402], ["N", "8e", 0.25, 0.4045, 0.25], ["N", "8f", 0, 0.1012, 0.4201]], "relaxed_in": "r²SCAN", "starting_structure": "a measured one from the Crystallography Open Database", "slab": {"atoms": 48, "thickness_A": 17.2, "surface_cell": {"a": 5.61, "b": 7.59, "gamma": 90.0}}}, "ground_state": {"method": "r²SCAN", "program": "dft", "energy_above_hull_meV_per_atom": 0, "magnetic_order": "none"}, "notes_on_the_results": {"notes": ["The ionisation energy lies outside the usual range, so it may be wrong.", "The slab's lowest empty level lies 2.3 eV below the crystal's conduction band. It isn't counted as a state of the face, since it is bound by under 0.7 eV, if at all, and so probably spreads into the vacuum."]}, "run_times": {"this_property": ["The learned potential PET-OMat, first guess at the structure, which DFT may not use (16 atoms): 9 s on 4 vCPUs (AMD EPYC).", "The learned potential PET-OMat, screening and relaxations of candidate slabs, 3 runs (at most 128 atoms): from 2.6 min (1 face) to 9.2 min (13 faces) on 16 vCPUs, summing to 15 min.", "r²SCAN relaxation in a fixed cell (32 atoms, 9 k-points, cell with vacuum, 6 steps): 38 s on 4 vCPUs (Intel Xeon Platinum 8488C).", "r²SCAN relaxation in a fixed cell, 5 runs (cell with vacuum): from 18 s (48 atoms, 9 k-points, 5 steps) to 43 s (96 atoms, 3 k-points, 8 steps) on 16 vCPUs (AMD EPYC), summing to 2.5 min.", "r²SCAN single point, 5 runs: from 20 s (16 atoms, 60 k-points) to 50 s (16 atoms, 96 k-points) on 4 vCPUs, summing to 3.3 min.", "r²SCAN single point, 7 runs (cell with vacuum): from 10 s (48 atoms, 9 k-points) to 48 s (96 atoms, 8 k-points) on 16 vCPUs (AMD EPYC), summing to 2.9 min.", "r²SCAN single point with band energies, 3 runs (cell with vacuum): from 35 s (48 atoms, 12 k-points, bands at 22 k-points) to 2.0 min (96 atoms, 8 k-points, bands at 18 k-points) on 16 vCPUs (AMD EPYC), summing to 3.8 min.", "r²SCAN single point with band energies, 2 runs (16 atoms, bands at 1 k-point): 18 s (36 k-points) and 19 s (32 k-points) on 4 vCPUs (Intel Xeon).", "HSE06 single point with band energies (16 atoms, 32 k-points, bands at 4 k-points): 11 s on 16 vCPUs (AMD EPYC).", "HSE06 single point, 3 runs (cell with vacuum): from 3.2 min (32 atoms, 6 k-points) to 44 min (64 atoms, 3 k-points) on 16 vCPUs (AMD EPYC), summing to 66 min.", "Together these used 24 vCPU-hours.", "These runs were for 3 cuts of its faces together."]}}